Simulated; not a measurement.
{"formula": "AgSbO3", "space_group": "R-3", "property": "Seebeck coefficient against doping and temperature", "of": {"carriers": "holes"}, "method": {"name": "Boltzmann equation at a constant relaxation time, on HSE06's bands with spin–orbit coupling, as our own script fitted them to its levels and r²SCAN's", "program": "The DFT code and BoltzTraP2 26.3.1", "known_error": "In our tests on 16 doped crystals with gaps under 1 eV in r²SCAN, it missed 66 measured coefficients by 20 μV/K in the median, and nine in ten by under 70."}, "notes": ["BoltzTraP2 interpolated the bands from 277 k-points that symmetry leaves distinct, and misses further points near the edges by about 1 meV.", "Each mass is that of one parabolic band with as many holes and the same conductivity or Seebeck coefficient.", "The values without an axis are for grains of all orientations side by side.", "While one sign of carrier conducts, the coefficient depends on how the relaxation time changes with energy, and not on its length. The second set of values has scattering in proportion to the density of states, which in doped crystals missed measurements by more, nearly always falling short, and sometimes had the wrong sign.", "Doping only moves the Fermi level in the static crystal's bands, which is crude at 10²¹ per cm³. Phonon drag and polarons are left out, and whether the crystal can be so doped or so heated isn't calculated.", "The remaining notes are on the crystal's structure and ground state.", "A real form can lie above another if it is made at high pressure or temperature. DFT can also misrank two forms, as r²SCAN puts rutile above anatase, and hcp Co above bcc.", "r²SCAN puts Cu's and Ag's filled d levels too high, so such a compound's gap is typically 0.8 to 1.5 eV too narrow, and can close."], "caution": "Some of these results are doubtful; see the notes after them.", "structure": {"cell": {"a": 5.341, "c": 16.773}, "sites": [["Ag", "6c", 0, 0, 0.1392], ["Sb", "6c", 0, 0, 0.3371], ["O", "18f", 0.0068, 0.3883, 0.9333]], "relaxed_in": "r²SCAN", "starting_structure": "a calculated one from the Materials Project"}, "values": {"net_doping_per_cm3": [1e+18, 1e+19, 1e+20, 1e+21], "seebeck_coefficient_microvolt_per_K": {"300 K": [758, 560, 362, 170], "600 K": [817, 619, 420, 222], "900 K": [844, 646, 447, 248]}, "seebeck_coefficient_with_scattering_by_density_of_states_microvolt_per_K": {"300 K": [718, 520, 324, 139], "600 K": [795, 597, 399, 204], "900 K": [815, 636, 438, 241]}, "seebeck_coefficient_by_axis_microvolt_per_K": {"a": {"300 K": [756, 558, 360, 169], "600 K": [814, 616, 418, 219], "900 K": [841, 643, 444, 245]}, "c": {"300 K": [760, 562, 364, 172], "600 K": [819, 621, 422, 224], "900 K": [846, 648, 449, 250]}}, "conductivity_over_relaxation_time_1e18_per_ohm_m_s": {"300 K": [0.013, 0.13, 1.3, 12], "600 K": [0.0099, 0.099, 0.99, 9.4], "900 K": [0.0079, 0.079, 0.79, 7.6]}, "conductivity_over_relaxation_time_by_axis_1e18_per_ohm_m_s": {"a": {"300 K": [0.0085, 0.085, 0.84, 7.9], "600 K": [0.0066, 0.066, 0.65, 6.2], "900 K": [0.0052, 0.052, 0.52, 4.9]}, "c": {"300 K": [0.021, 0.21, 2.1, 20], "600 K": [0.017, 0.17, 1.7, 16], "900 K": [0.013, 0.13, 1.3, 13]}}, "fermi_level_below_the_valence_band_top_eV": {"300 K": [-0.17, -0.11, -0.05, 0.02], "600 K": [-0.39, -0.27, -0.15, -0.02], "900 K": [-0.63, -0.45, -0.27, -0.08]}, "conductivity_mass_in_electron_masses": {"300 K": [2.2, 2.2, 2.2, 2.4], "600 K": [2.8, 2.8, 2.9, 3.0], "900 K": [3.5, 3.6, 3.6, 3.7]}, "seebeck_mass_in_electron_masses": {"300 K": [7.8, 7.8, 7.7, 7.4], "600 K": [6.1, 6.1, 6.1, 5.8], "900 K": [5.0, 5.0, 5.0, 4.8]}, "highest_power_factor_over_relaxation_time_1e10_W_per_m_K2_s": {"300 K": 34, "600 K": 46, "900 K": 46}, "doping_at_that_power_factor_per_cm3": {"300 K": 1e+21, "600 K": 1e+21, "900 K": 1e+21}, "seebeck_coefficient_at_that_power_factor_microvolt_per_K": {"300 K": 170, "600 K": 222, "900 K": 248}, "gap_of_these_bands_eV": 1.79}, "ground_state": {"method": "r²SCAN", "program": "dft", "energy_above_hull_meV_per_atom": 19, "magnetic_order": "none"}, "notes_on_the_results": {"notes": ["The bands are r²SCAN's, corrected by a fit to HSE06's own levels at 44 k-points. Near the edges the fit misses a point that is left out of it by about 1 meV, on average.", "The bands have a gap of 1.79 eV, against a gap of 0.63 eV in r²SCAN with spin–orbit coupling.", "Within 0.3 eV of their top, the valence bands have maxima at a point near k = (0.29, −0.08, 0.55) (6 valleys), at Γ (one valley, 0.04 eV lower) and at the zone-boundary point k = (0.5, 0, 0.5) (3 valleys, 0.28 eV lower). Here k is in the reciprocal axes of the conventional cell. Valleys with a barrier of under 15 meV between them count as one.", "At 900 K and light doping, the undoped crystal's own electrons and holes shrink the second set's values, which then hang on the gap.", "The highest power factor is sought among the dopings of 10¹⁷ to 10²¹ per cm³ that give the coefficient the carriers' own sign, and leave the Fermi level within 0.5 eV of the gap. At 300, 600 and 900 K it is still rising at one of those limits.", "The remaining notes are on the crystal's structure and ground state.", "The crystal lies 19 meV per atom above another structure of this formula, a measured one (COD 4336321) in space group Fd-3m."]}, "run_times": {"this_property": ["r²SCAN+SOC single point with band energies, 5 runs (10 atoms, 196 k-points): from 11 s (bands at 5 k-points) to 21 s (bands at 112 k-points) on 16 vCPUs, summing to 83 s.", "Gaussian-process model of a hybrid's correction to the bands, 3 runs: 2 s each on 4 vCPUs (Intel Xeon), summing to 6 s.", "HSE06+SOC single point with band energies, 2 runs (10 atoms, 25 k-points, light settings): 67 s (bands at 17 k-points) and 71 s (bands at 22 k-points) on 16 vCPUs (AMD EPYC).", "BoltzTraP2, band interpolation and Boltzmann transport (10 atoms, 7 bands, 277 irreducible k-points): 7 s on 4 vCPUs (Intel Xeon).", "BoltzTraP2, band interpolation and search for valleys (10 atoms, 7 bands, 277 irreducible k-points): 3 s on 4 vCPUs (Intel Xeon).", "Together these used 60 vCPU-minutes."]}}